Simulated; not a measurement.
{"formula": "HfGeO4", "space_group": "I4_1/a", "property": "the elastic constants, and the bulk, shear and Young's moduli, in a hybrid", "method": {"name": "small strains in a hybrid, starting from the crystal as relaxed in PBE0", "program": "dft", "run_in": "PBE0", "as_run": ["The DFT code strained the relaxed crystal in PBE0. Its stresses are corrected for a coarse k-mesh by runs of r²SCAN."], "in_general": "The crystal is strained slightly along each independent direction, in the hybrid that relaxed it and its own magnetic order. Each cell's atoms are relaxed on a coarse k-mesh, and r²SCAN's change of stress on a fine one corrects for that, except in a magnetic or correlated insulator, or where a strain nearly closes r²SCAN's gap. The moduli are Hill's means at 0 K. The DFT code relaxes the crystal and each strained cell's atoms, and gives the stresses. Our own scripts combine them and fit the constants."}, "notes": ["The DFT code strained the relaxed crystal in PBE0. Its stresses are corrected for a coarse k-mesh by runs of r²SCAN."], "structure": {"origin_choice": 2, "cell": {"a": 4.852, "c": 10.509}, "sites": [["Hf", "4a", 0, 0.25, 0.125], ["Ge", "4b", 0, 0.25, 0.625], ["O", "16f", 0.1718, 0.0179, 0.2932]], "relaxed_in": "PBE0", "starting_structure": "a measured one from the Crystallography Open Database"}, "values": {"bulk_modulus_in_GPa": 239, "shear_modulus_in_GPa": 106, "Young's_modulus_in_GPa": 276}, "notes_on_the_results": {"notes": ["Elastic constants in GPa (atoms relaxed under strains of about 1%, x along a and y in the plane of a and b): C₁₁ = 446, C₁₂ = 184, C₁₃ = 144, C₃₃ = 342, C₄₄ = 85.2, C₆₆ = 117, C₁₆ = 23.9.", "A polycrystal, by Hill's mean: bulk modulus 239 GPa, shear modulus 106 GPa, Young's modulus 276 GPa, Poisson's ratio 0.31.", "Held at the hybrid's lattice and not its own, and with its atoms relaxed, r²SCAN gives a bulk modulus of 240 GPa and a shear modulus of 105 GPa."]}, "run_times": {"this_calculation": ["r²SCAN relaxation in a fixed cell for the elastic constants (12 atoms, 144 k-points, 3 steps): 11 s on 4 vCPUs (AMD EPYC).", "r²SCAN relaxation in a fixed cell for the elastic constants, 4 runs (12 atoms, 144 k-points): from 10 s to 12 s (both of those: 5 steps) on 16 vCPUs, summing to 43 s.", "PBE0 relaxation in a fixed cell for the elastic constants, 4 runs (12 atoms, 32 k-points): from 12 s (2 steps) to 17 s (3 steps) on 16 vCPUs, summing to 57 s.", "r²SCAN single point for the elastic constants, 8 runs (12 atoms): from 7 s (32 k-points) to 13 s (144 k-points) on 4 vCPUs (AMD EPYC), summing to 77 s.", "Together these used 33 vCPU-minutes."]}}